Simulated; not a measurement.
{"formula": "Li2TcI6", "space_group": "R-3", "property": "orbital make-up of the electronic states", "method": {"name": "r²SCAN+rVV10, with Löwdin's projections of the states", "program": "our DFT code", "known_error": "In our tests on 61 crystals, our DFT code and VASP agreed within 0.05 eV on a centre and 1 point on a share nine times in ten, but another choice of orbitals often changes a share by 10 to 60% of itself, and typically moves a centre by 0.1 eV, or by 0.3 for an early metal's d and 0.7 for a metal's p."}, "notes": ["Our DFT code projects the states on free atoms' orbitals, made orthogonal by Löwdin's method, and our own script averages over energy, so counts and shares are approximate.", "A shell's centre is the mean energy of the middle 80% of its filled states, over all its element's atoms, and its marks are the means around their 10% and 90% points. Its count includes its share of the bonds, so a formally empty shell has one too.", "Energies are from the valence-band top, and states are counted down to −12 eV, or −17 for I 5p. A shell may have gaps between its marks, so its centre is a mean and needn't be a level. Weight in a distant band can pull a mark far out, and the centre too.", "The shares of the highest filled and the lowest empty state are means over any states that are degenerate with them. Those within 0.3 eV can differ, since a flatter band nearby can outweigh that state.", "The rest of the states lies in shells that aren't named, such as most elements' outer s, or in no orbital, as between the atoms. Most metals' empty p shells aren't projected on, so their neighbours' counts and shares take in part of that weight.", "These states are calculated without spin–orbit coupling, which would split I 5p.", "The remaining notes are on the crystal's structure and ground state.", "Without a U, the gap in r²SCAN+rVV10 of a compound with moments on an open d shell can be several times too narrow.", "With spin–orbit coupling a gap in r²SCAN+rVV10 is usually too narrow, so it needn't be nearer the real one than the gap without.", "r²SCAN+rVV10 can choose the wrong magnetic order, or give one to a crystal that really has none."], "structure": {"cell": {"a": 7.106, "c": 19.9}, "sites": [["Li", "6c", 0, 0, 0.3315], ["Tc", "3a", 0, 0, 0], ["I", "18f", 0.0051, 0.3158, 0.0809]], "relaxed_in": "r²SCAN+rVV10", "starting_structure": "a calculated one, made by putting other elements into a structure from the Materials Project or the Crystallography Open Database and relaxing it with the learned potential PET-OMat"}, "values": {"filled_shells": {"Tc 4d": {"electrons_per_atom": 5.7, "centre_eV": -2.84, "lower_mark_eV": -4.0, "upper_mark_eV": -0.9}, "I 5p": {"electrons_per_atom": 5.3, "centre_eV": -1.79, "lower_mark_eV": -3.6, "upper_mark_eV": -0.4}}, "shares_within_0.3_eV_of_the_valence_band_top_percent": {"I 5p": 94, "Tc 4d": 5, "the rest": 1}, "shares_within_0.3_eV_of_the_conduction_band_bottom_percent": {"Tc 4d": 77, "I 5p": 19, "the rest": 3}, "shares_of_the_highest_filled_state_percent": {"I 5p": 99, "the rest": 1}, "shares_of_the_lowest_empty_state_percent": {"Tc 4d": 81, "I 5p": 14, "the rest": 5}}, "ground_state": {"method": "r²SCAN+rVV10", "program": "our DFT code", "energy_above_hull_meV_per_atom": 0, "magnetic_order": "antiferromagnetic"}, "run_times": {"this_property": ["Our DFT code, r²SCAN+rVV10 single point with density of states (18 atoms, 48 k-points, 336-point k-mesh for the density of states, spin-polarised): 6.4 min on 16 vCPUs (Intel Xeon)."]}}